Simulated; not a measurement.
{"formula": "La3Pt4Au2", "space_group": "C2/m", "property": "Bader charges", "method": {"name": "r²SCAN, with Bader's analysis of the density", "program": "our DFT code", "known_error": "In our tests on over 100 crystals, our DFT code's and VASP's mean charges of an element differed by 0.01 e in the median, and by about 0.3 e at most, in perchlorates, where our DFT code's match a calculation with all the electrons."}, "notes": ["Sites are numbered by element in the order of the structure's list, and are given only where an element's atoms differ by 0.05 e or more.", "A Bader charge is not an oxidation state: in a salt it's usually smaller, and in an alloy it also counts how the atoms share the space.", "Our own script averages the atoms' charges, and gives any maximum of the density on a bond between two like atoms of a non-metal or metalloid to those atoms.", "Electrons between the atoms, as in an electride, count as an atom's unless the density has a maximum there.", "The values leave out spin–orbit coupling."], "structure": {"cell": {"a": 11.794, "b": 4.245, "c": 9.26, "beta": 115.88}, "sites": [["La", "2a", 0, 0, 0], ["La", "4i", 0.3556, 0, 0.3095], ["Pt", "4i", 0.0683, 0, 0.4178], ["Pt", "4i", 0.2956, 0, 0.9494], ["Au", "4i", 0.3525, 0, 0.6943]], "relaxed_in": "r²SCAN", "starting_structure": "a calculated one from the Alexandria database"}, "values": {"mean_charges_e": {"La": 1.69, "Pt": -0.95, "Au": -0.64}, "charges_of_unlike_sites_e": {"Pt1": -0.89, "Pt2": -1.02}, "mean_basin_volumes_Å3": {"La": 20.6, "Pt": 24.6, "Au": 24.2}}, "ground_state": {"method": "r²SCAN", "program": "our DFT code", "energy_above_hull_meV_per_atom": 59, "magnetic_order": "none"}, "run_times": {"this_property": ["Our DFT code, r²SCAN single point with Bader charges (9 atoms, 480 k-points): 30 s on 16 vCPUs (Intel Xeon)."]}}